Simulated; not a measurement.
{"formula": "BiGeTe3", "space_group": "P-31m", "property": "surface energy and band edges", "of": {"face": "(1 1 -2 6)", "termination": "1.5 Te (out of BiGeTe3), with Ge0.5Te1.5 (out of BiGeTe3) at 1.15 Å, BiGe0.5Te1.5 (out of BiGeTe3) at 2.30 Å, BiGeTe1.5 (out of BiGeTe3) at 3.44 Å and BiGeTe3 at 4.59 Å beneath it as cut"}, "method": {"name": "r²SCAN+rVV10 on a slab", "program": "dft", "known_error": "In our r²SCAN tests on ten faces, ionisation energies were 0.8 eV too low on average and up to 1.7 (MgO and ZnO), and seven faces' affinities 0.4 eV off on average and up to 1.2; the surface energy is untested."}, "notes": ["Layers, chains or molecules can stay where the learned potential left them, with forces under the limit, so the outer atoms' moves are unsure.", "The cut isn't flat, but goes round some atoms.", "The cut breaks 1.4 Bi–Te (3.17 Å) and 0.7 Ge–Te (2.59 Å) bonds per nm², for the two new faces together.", "The slab is bare and stoichiometric. A learned potential (PET-OMat) chose its cut and starting positions, from which r²SCAN+rVV10 relaxed it, with its middle held. A reconstruction may have been missed.", "The remaining notes are on the crystal's structure and ground state.", "Without spin–orbit coupling, the gap in r²SCAN+rVV10 of a compound of Pb, Bi or Po can be far wider than the real one, as it is in PbTe and Bi₂Te₃.", "With spin–orbit coupling a gap in r²SCAN+rVV10 is usually too narrow, so it needn't be nearer the real one than the gap without."], "caution": "Some of these results are doubtful; see the notes after them.", "structure": {"cell": {"a": 7.359, "c": 7.258}, "sites": [["Bi", "2c", "1/3", "2/3", 0], ["Ge", "2e", 0, 0, 0.1661], ["Te", "6k", 0.3349, 0, 0.277]], "relaxed_in": "r²SCAN+rVV10", "starting_structure": "a calculated one, made by putting other elements into a structure from the Materials Project or the Crystallography Open Database and relaxing it with the learned potential PET-OMat", "slab": {"atoms": 140, "thickness_A": 16.1, "surface_cell": {"a": 12.75, "b": 23.24, "gamma": 90.0}}}, "values": {"surface_energy_J_per_m2": 0.29, "ionisation_energy_eV": 5.11, "electron_affinity_eV": 4.62, "gap_at_face_eV": 0.49, "tensile_surface_stress_averaged_over_directions_N_per_m": 0.1, "outer_atoms_move_out_from_slab_middle_A": {"Te": {"least": -0.34, "greatest": -0.12}}}, "ground_state": {"method": "r²SCAN+rVV10", "program": "dft", "energy_above_hull_meV_per_atom": 0, "magnetic_order": "none"}, "notes_on_the_results": {"notes": ["Relaxing forms new Ge–Te bonds of 2.65 Å in place of severed ones.", "It moves Ge atoms by up to 1.2 Å, so the values are of a face that has rearranged, and may no longer end as it was cut.", "HSE06 wasn't run on this slab, and so gives no band edges, but it gives the crystal a gap of 0.75 eV.", "The values leave out spin–orbit coupling, which takes the crystal's gap from 0.49 to 0.00 eV, and can move both band edges. If it inverts the bands, the real face may have states that cross the gap.", "Another cut of this face gives 0.29 J/m²."]}, "run_times": {"this_property": ["The learned potential PET-OMat, first guess at the structure, which DFT may not use (10 atoms): 9 s on 4 vCPUs (AMD EPYC).", "The learned potential PET-OMat, screening and relaxations of candidate slabs, 3 runs (at most 128 atoms): from 74 s (1 face) to 4.8 min (14 faces) on 16 vCPUs, summing to 7.7 min.", "r²SCAN+rVV10 relaxation in a fixed cell, 10 runs (cell with vacuum): from 12 s (30 atoms, 9 k-points, 2 steps) to 5.9 min (140 atoms, 2 k-points, 9 steps) on 16 vCPUs (AMD EPYC), summing to 26 min.", "r²SCAN+rVV10 single point, 4 runs: from 12 s (10 atoms, 80 k-points) to 24 s (10 atoms, 180 k-points) on 4 vCPUs (AMD EPYC), summing to 72 s.", "r²SCAN+rVV10 single point, 12 runs: from 9 s (30 atoms, 16 k-points, cell with vacuum) to 5.1 min (140 atoms, 6 k-points, cell with vacuum) on 16 vCPUs (AMD EPYC), summing to 18 min.", "r²SCAN+rVV10 single point with band energies, 5 runs (cell with vacuum): from 15 s (30 atoms, 16 k-points, bands at 7 k-points) to 8.9 min (140 atoms, 6 k-points, bands at 9 k-points) on 16 vCPUs (AMD EPYC), summing to 21 min.", "r²SCAN+rVV10 single point with band energies (10 atoms, 4×4×4 k-mesh, bands at 1 k-point): 10 s on 4 vCPUs (AMD EPYC).", "HSE06 single point with band energies (10 atoms, 4×4×4 k-mesh, bands at 1 k-point): 37 s on 16 vCPUs (AMD EPYC).", "HSE06 single point (20 atoms, 9 k-points, cell with vacuum): 3.2 min on 16 vCPUs (AMD EPYC).", "HSE06 single point, 2 runs (40 atoms, 6 k-points, cell with vacuum): 1.9 to 2.4 h each on 32 vCPUs (AMD EPYC).", "Together these used 158 vCPU-hours.", "These runs were for 5 cuts of its faces together."]}}